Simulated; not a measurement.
{"formula": "Ti3Co4Sn", "space_group": "P4/mmm", "property": "optical response and colour of a metal", "method": {"name": "r²SCAN", "program": "dft", "known_error": "In our tests on 21 metals, its reflectance near 633 nm missed the measured one by 4 percentage points in the median, but by 19 to 28 in copper, TiN and AuAl₂, and in an earlier test by 38 in VN."}, "notes": ["The spectrum is that of independent particles, without local fields or spin–orbit coupling. The free electrons' damping isn't calculated, but taken as 0.1 eV. The transitions between bands are smeared by 0.1 eV, and their lifetimes, which would smooth peaks and dips, are left out.", "A reflectance is a flat surface's at normal incidence, and the colour is that of its mirror reflection in daylight. They and ε are means over polarisations. The film is free-standing and has that mean ε, and the sunlight is AM1.5G. The sphere is far smaller than the wavelength, and a value for a range is a mean over photon energy.", "These are the figures of the magnetic order that is given, and can change much with that order. The plasma energy and colour can be far off if the moments are false.", "The lowest plasmon is taken as the first energy at which ε₁ rises through zero with an ε₂ under 2, or under 5 if that zero is sharp. The strongest peak of energy loss can lie far higher. Over 8 eV ε₁ often grazes zero, so the plasmon can be many eV wide, and another zero could have counted. Its energy hasn't been tested against measurement.", "The remaining notes are on the crystal's structure and ground state.", "r²SCAN puts the magnetic metals Cr, Fe and Co too low in energy beside many of their compounds, so one that has been made can seem unstable, most of all where that element is among its competing phases.", "r²SCAN can give a metal moments that are too large, or that the real one lacks, and can choose the wrong order."], "structure": {"cell": {"a": 4.252, "c": 6.058}, "sites": [["Ti", "1a", 0, 0, 0], ["Ti", "1b", 0, 0, 0.5], ["Ti", "1c", 0.5, 0.5, 0], ["Co", "4i", 0, 0.5, 0.2357], ["Sn", "1d", 0.5, 0.5, 0.5]], "relaxed_in": "r²SCAN", "starting_structure": "a calculated one from the Alexandria database"}, "values": {"unscreened_plasma_energy_of_free_electrons_eV": 2.79, "least_unscreened_plasma_energy_over_polarisations_eV": 2.61, "polarisation_of_plasmon_and_onset": "along c", "lowest_plasmon_eV": 15.46, "interband_onset_eV": null, "reflectance_percent": {"450 nm": 55, "550 nm": 55, "633 nm": 54, "650 nm": 53}, "permittivity_at_633_nm": {"ε1": 22, "ε2": 26}, "interband_ε2": {"0.5 eV": 19, "0.75 eV": 20, "1 eV": 14, "1.25 eV": 12, "1.5 eV": 15, "2 eV": 26, "3 eV": 24, "5 eV": 9.7}, "colour_CIELAB": {"L*": 79, "a*": 0, "b*": 0, "C*": 0}, "sunlight_absorbed_by_an_opaque_piece_percent": 49, "daylight_through_a_10_nm_film_percent": 14, "width_of_hyperbolic_range_eV": 0.0, "absorption_of_a_small_sphere_in_water_um2_per_um3": {"400 to 700 nm": 7.6, "700 to 1350 nm": 3.0}, "mean_interband_ε2_from_800_to_2500_nm": 16}, "ground_state": {"method": "r²SCAN", "program": "dft", "energy_above_hull_meV_per_atom": 16, "magnetic_order": "ferromagnetic"}, "notes_on_the_results": {"notes": ["The free electrons' plasma energy is 2.79 eV (2.6 across c and 3.1 along c). The plasmon is given for light polarised along c, where the crystal conducts best. That polarisation's ε₁ first rises through zero at 0.72 eV, but with an ε₂ of 17 that is too damped to count as a plasmon. The lowest zero that is sharp, or has little loss, is the plasmon at 15.46 eV.", "Up to 8 eV, the mean ε₂ of the transitions between bands has a local peak of 30 at 2.2 eV. For light polarised along c, the ε₂ of the transitions between bands is already over 1 at 0.3 eV, the lowest energy that is looked at, so no onset is given. A clear window, in which it stays under 1 just above the plasmon, is looked for only where the plasmon lies under 5 eV.", "The absorption of a small sphere of it in water has no strong, clear peak between 0.5 and 5 eV, but rises to 54 μm² per μm³ by 5 eV. The sphere's plasmon needs ε₁ near −3.5 and a small ε₂.", "From 0.49 eV to 0.71 eV, ε₁ is negative for one polarisation and positive for another. But to count as hyperbolic it has to be larger in size than ε₂ in both, and no such range is 0.05 eV wide. Within that stretch it comes nearest at 0.61 eV, where ε is 10 + 25i across c and −8.1 + 18i along c."]}, "run_times": {"this_property": ["r²SCAN single point with independent-particle optics (8 atoms, 768 k-points, 384-point k-mesh for the optics, 133 bands, k·p interpolation between the k-points, spin-polarised): 2.0 min on 4 vCPUs (AMD EPYC)."]}}